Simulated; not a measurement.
{"series": "on bare Co(0001): first HL dissociates at a bond to H; and in this step the two parts join again and leave", "what_changes": "the ligand L", "about": "These values are gathered from the members' own records, and the series may have further members that aren't given here. A pair of members is compared in the methods that have both. The methods disagree on it if two put it in opposite orders, each by more than any stated margin, and it's otherwise too close to tell if one is within that margin. Signs are counted likewise. A percentage is null where the mean size is within the margin. Agreement between methods doesn't show that they're right.", "quantities": [{"quantity": "the barrier from the lowest earlier minimum on the surface to the saddle, in eV", "methods_and_checks": ["Plane-wave PAW DFT on slabs in the DFT code, with no zero-point terms. A learned potential proposed the structures, r²SCAN+rVV10 converged them, and any other method is a single point on those. Too few measurements were found to check this sort of step. Against the barrier to H₂'s desorption from Cu(111), derived from experiments, r²SCAN+rVV10 was 0.10 eV too high (11% of its size). On the same structures the error was 0.01 eV (1%) in rev-vdW-DF2, 0.01 eV (1%) in RPBE. The methods' agreement is therefore also counted without them."], "members": [{"member": "Br", "note": "Its own record lists a doubt.", "r²SCAN+rVV10": 2.21, "rev-vdW-DF2": 1.95, "RPBE": 1.74}, {"member": "Cl", "r²SCAN+rVV10": 2.03, "rev-vdW-DF2": 1.77, "RPBE": 1.48}, {"member": "F", "r²SCAN+rVV10": 1.78, "rev-vdW-DF2": 1.24, "RPBE": 1.14}, {"member": "Me", "note": "Its own record lists a doubt.", "r²SCAN+rVV10": 1.24, "rev-vdW-DF2": 1.08, "RPBE": 1.01}, {"member": "NMe₂", "r²SCAN+rVV10": 1.24, "rev-vdW-DF2": 1.1, "RPBE": 1.08}, {"member": "OMe", "r²SCAN+rVV10": 1.63, "rev-vdW-DF2": 1.54, "RPBE": 1.43}], "agreement": {"margin": 0.03, "rev-vdW-DF2 against r²SCAN+rVV10": {"on_each_member's_sign": {"agree": 6, "disagree": 0}, "on_each_pair's_order": {"agree": 13, "disagree": 1, "too_close_to_tell": 1}, "mean_difference": -0.242, "mean_absolute_difference_as_percent_of_the_mean_size": 14.3, "mean_absolute_difference_in_changes_between_members_as_percent_of_their_mean_size": 36.8}, "RPBE against r²SCAN+rVV10": {"on_each_member's_sign": {"agree": 6, "disagree": 0}, "on_each_pair's_order": {"agree": 13, "disagree": 1, "too_close_to_tell": 1}, "mean_difference": -0.375, "mean_absolute_difference_as_percent_of_the_mean_size": 22.2, "mean_absolute_difference_in_changes_between_members_as_percent_of_their_mean_size": 50.1}}}, {"quantity": "the largest rise on the whole way from the reactants to the products, any desorption included, in eV", "methods_and_checks": ["Plane-wave PAW DFT on slabs in the DFT code, with no zero-point terms. A learned potential proposed the structures, r²SCAN+rVV10 converged them, and any other method is a single point on those. Too few measurements were found to check this sort of step. Against the barrier to H₂'s desorption from Cu(111), derived from experiments, r²SCAN+rVV10 was 0.10 eV too high (11% of its size). On the same structures the error was 0.01 eV (1%) in rev-vdW-DF2, 0.01 eV (1%) in RPBE. The methods' agreement is therefore also counted without them."], "members": [{"member": "Br", "note": "Its own record lists a doubt.", "r²SCAN+rVV10": 2.57, "rev-vdW-DF2": 2.25, "RPBE": 1.74}, {"member": "Cl", "r²SCAN+rVV10": 2.3, "rev-vdW-DF2": 1.98, "RPBE": 1.51}, {"member": "F", "r²SCAN+rVV10": 1.78, "rev-vdW-DF2": 1.24, "RPBE": 1.14}, {"member": "Me", "note": "Its own record lists a doubt.", "r²SCAN+rVV10": 1.24, "rev-vdW-DF2": 1.08, "RPBE": 1.01}, {"member": "NMe₂", "r²SCAN+rVV10": 1.31, "rev-vdW-DF2": 1.1, "RPBE": 1.08}, {"member": "OMe", "r²SCAN+rVV10": 1.7, "rev-vdW-DF2": 1.54, "RPBE": 1.43}], "agreement": {"margin": 0.03, "rev-vdW-DF2 against r²SCAN+rVV10": {"on_each_member's_sign": {"agree": 6, "disagree": 0}, "on_each_pair's_order": {"agree": 13, "disagree": 1, "too_close_to_tell": 1}, "mean_difference": -0.285, "mean_absolute_difference_as_percent_of_the_mean_size": 15.7, "mean_absolute_difference_in_changes_between_members_as_percent_of_their_mean_size": 25.7}, "RPBE against r²SCAN+rVV10": {"on_each_member's_sign": {"agree": 6, "disagree": 0}, "on_each_pair's_order": {"agree": 14, "disagree": 1}, "mean_difference": -0.498, "mean_absolute_difference_as_percent_of_the_mean_size": 27.4, "mean_absolute_difference_in_changes_between_members_as_percent_of_their_mean_size": 52.1}}}, {"quantity": "the reaction energy, in eV", "methods_and_checks": ["Plane-wave PAW DFT on slabs in the DFT code, with no zero-point terms. A learned potential proposed the structures, r²SCAN+rVV10 converged them, and any other method is a single point on those. Too few measurements were found to check this sort of step. Against the barrier to H₂'s desorption from Cu(111), derived from experiments, r²SCAN+rVV10 was 0.10 eV too high (11% of its size). On the same structures the error was 0.01 eV (1%) in rev-vdW-DF2, 0.01 eV (1%) in RPBE. The methods' agreement is therefore also counted without them."], "members": [{"member": "Br", "note": "Its own record lists a doubt.", "r²SCAN+rVV10": 2.57, "rev-vdW-DF2": 2.25, "RPBE": 1.57}, {"member": "Cl", "r²SCAN+rVV10": 2.3, "rev-vdW-DF2": 1.98, "RPBE": 1.32}, {"member": "F", "r²SCAN+rVV10": 1.5, "rev-vdW-DF2": 0.92, "RPBE": 0.43}, {"member": "Me", "note": "Its own record lists a doubt.", "r²SCAN+rVV10": 0.51, "rev-vdW-DF2": 0.18, "RPBE": -0.52}, {"member": "NMe₂", "r²SCAN+rVV10": 1.31, "rev-vdW-DF2": 1.03, "RPBE": -0.13}, {"member": "OMe", "r²SCAN+rVV10": 1.67, "rev-vdW-DF2": 1.31, "RPBE": 0.46}], "agreement": {"margin": 0.03, "rev-vdW-DF2 against r²SCAN+rVV10": {"on_each_member's_sign": {"agree": 6, "disagree": 0}, "on_each_pair's_order": {"agree": 14, "disagree": 1}, "mean_difference": -0.365, "mean_absolute_difference_as_percent_of_the_mean_size": 22.2, "mean_absolute_difference_in_changes_between_members_as_percent_of_their_mean_size": 12.1}, "RPBE against r²SCAN+rVV10": {"on_each_member's_sign": {"agree": 4, "disagree": 2}, "on_each_pair's_order": {"agree": 14, "disagree": 0, "too_close_to_tell": 1}, "mean_difference": -1.12, "mean_absolute_difference_as_percent_of_the_mean_size": 68.3, "mean_absolute_difference_in_changes_between_members_as_percent_of_their_mean_size": 22.1}}}]}